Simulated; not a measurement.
{"formula": "TiTa2Mo6", "space_group": "P-31m", "property": "optical response and colour of a metal", "method": {"name": "r²SCAN", "program": "dft", "known_error": "In our tests on 21 metals, its reflectance near 633 nm missed the measured one by 4 percentage points in the median, but by 19 to 28 in copper, TiN and AuAl₂, and in an earlier test by 38 in VN."}, "notes": ["The spectrum is that of independent particles, without local fields or spin–orbit coupling. The free electrons' damping isn't calculated, but taken as 0.1 eV. The transitions between bands are smeared by 0.1 eV, and their lifetimes, which would smooth peaks and dips, are left out.", "A reflectance is a flat surface's at normal incidence, and the colour is that of its mirror reflection in daylight. They and ε are means over polarisations. The film is free-standing and has that mean ε, and the sunlight is AM1.5G. The sphere is far smaller than the wavelength, and a value for a range is a mean over photon energy.", "The lowest plasmon is taken as the first energy at which ε₁ rises through zero with an ε₂ under 2, or under 5 if that zero is sharp. The strongest peak of energy loss can lie far higher. Over 8 eV ε₁ often grazes zero, so the plasmon can be many eV wide, and another zero could have counted. Its energy hasn't been tested against measurement."], "structure": {"cell": {"a": 7.721, "c": 2.809}, "sites": [["Ti", "1a", 0, 0, 0], ["Ta", "2c", "1/3", "2/3", 0], ["Mo", "6k", 0.3313, 0, 0.3457]], "relaxed_in": "r²SCAN", "starting_structure": "a calculated one from the Alexandria database"}, "values": {"unscreened_plasma_energy_of_free_electrons_eV": 6.65, "least_unscreened_plasma_energy_over_polarisations_eV": 6.37, "polarisation_of_plasmon_and_onset": "along c", "lowest_plasmon_eV": 10.87, "interband_onset_eV": null, "reflectance_percent": {"450 nm": 58, "550 nm": 57, "633 nm": 60, "650 nm": 61}, "permittivity_at_633_nm": {"ε1": -3.7, "ε2": 26}, "interband_ε2": {"0.5 eV": 74, "0.75 eV": 50, "1 eV": 40, "1.25 eV": 39, "1.5 eV": 33, "2 eV": 25, "3 eV": 23, "5 eV": 18}, "plasmonic_quality_−ε1/ε2_at_633_nm": 0.14, "colour_CIELAB": {"L*": 80, "a*": 2, "b*": -1, "C*": 2}, "sunlight_absorbed_by_an_opaque_piece_percent": 33, "daylight_through_a_10_nm_film_percent": 17, "width_of_hyperbolic_range_eV": 0.0, "absorption_of_a_small_sphere_in_water_um2_per_um3": {"400 to 700 nm": 10, "700 to 1350 nm": 3.7}, "mean_interband_ε2_from_800_to_2500_nm": 45}, "ground_state": {"method": "r²SCAN", "program": "dft", "energy_above_hull_meV_per_atom": 60, "magnetic_order": "none"}, "notes_on_the_results": {"notes": ["The free electrons' plasma energy is 6.65 eV (6.4 across c and 7.2 along c). The plasmon is given for light polarised along c, where the crystal conducts best. That polarisation's ε₁ first rises through zero at 2.00 eV, but with an ε₂ of 22 that is too damped to count as a plasmon. The lowest zero that is sharp, or has little loss, is the plasmon at 10.87 eV.", "For light polarised along c, the ε₂ of the transitions between bands is already over 1 at 0.3 eV, the lowest energy that is looked at, so no onset is given. A clear window, in which it stays under 1 just above the plasmon, is looked for only where the plasmon lies under 5 eV.", "At 633 nm, depending on the polarisation, it reflects 62% across c and 56% along c, a contrast of 6 points.", "The absorption of a small sphere of it in water has no strong, clear peak between 0.5 and 5 eV, but rises to 28 μm² per μm³ by 5 eV. The sphere's plasmon needs ε₁ near −3.5 and a small ε₂.", "From 2.01 eV to 2.30 eV, ε₁ is negative for one polarisation and positive for another, and that is the widest of several such stretches. But to count as hyperbolic it has to be larger in size than ε₂ in both, and no such range is 0.05 eV wide. Within that stretch it comes nearest at 2.11 eV, where ε is −2.7 + 25i across c and 2.4 + 23i along c."]}, "run_times": {"this_property": ["r²SCAN single point with independent-particle optics (9 atoms, 540 k-points, 152 bands, k·p interpolation between the k-points): 2.3 min on 4 vCPUs (AMD EPYC)."]}}